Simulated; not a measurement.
{"formula": "BaZnOS", "space_group": "Cmcm", "property": "an insulator's quasiparticle gap, as photoemission measures it", "method": {"name": "a repeat of G₀W₀, starting from the crystal as relaxed in r²SCAN", "program": "VASP 6.6.1", "settings": {"start": "r²SCAN"}, "as_run": ["G₀W₀ was repeated only on a coarser k-mesh and with the smaller bases, with no estimate of the repeat's own error. The corrections for finer meshes and for the largest basis are our DFT code's in both results, and are unchecked."], "by_quantity": ["band gap, least direct gap: G₀W₀ from r²SCAN"], "the_first_calculation_in_general": "One step of many-body perturbation theory corrects a starting functional's band edges for screened exchange and correlation. Excitons, phonons and spin–orbit coupling, which usually lower absorption edges, are left out. Started from r²SCAN it averaged 0.1 eV above 24 simple solids' measured gaps, and started from HSE06 0.3, scattering by 0.2. From r²SCAN, shallow filled d levels left gaps too narrow, by 1.4 eV in CuCl and 0.5 in ZnO, probably partly because our basis is incomplete. Our DFT code calculates the quasiparticle levels. Our own scripts extrapolate them in plane waves and k-points, interpolate the corrections onto the crystal's denser bands, and for heavy atoms may estimate spin–orbit coupling from its effect in r²SCAN."}, "caution": "Some of these results are doubtful; see the notes after them.", "values": {"band_gap_by_G₀W₀_from_r²SCAN_in_eV": 4.02, "least_direct_gap_by_G₀W₀_from_r²SCAN_in_eV": 4.21, "excess_of_the_least_direct_gap_over_the_band_gap_by_G₀W₀_from_r²SCAN_in_eV": 0.18}, "structure": {"cell": {"a": 3.954, "b": 12.904, "c": 6.124}, "sites": [["Ba", "4c", 0, 0.3926, 0.25], ["Zn", "4c", 0, 0.0971, 0.25], ["O", "4a", 0, 0, 0], ["S", "4c", 0, 0.6918, 0.25]], "relaxed_in": "r²SCAN", "starting_structure": "a measured one from the Crystallography Open Database"}, "notes_on_the_results": {"notes": ["VASP repeated G₀W₀ from r²SCAN on the ground state's structure, with its own PAW files, on 6 k-points. A band edge lies off that mesh, so the two codes are taken to differ there as they do on it. VASP also repeated the runs that extrapolate the basis, up to a cutoff of 165 eV in the screening, on a coarse mesh. The corrections for finer meshes and higher cutoffs are our DFT code's.", "Band gap by G₀W₀: 4.02 eV with VASP's runs in place of those of our DFT code, against 3.98 from our DFT code alone. The least direct gap is 4.21 eV, against 4.19.", "G₀W₀ was repeated only on a coarser k-mesh and with the smaller bases, with no estimate of the repeat's own error. The corrections for finer meshes and for the largest basis are our DFT code's in both results, and are unchecked."]}, "run_times": {"this_calculation": ["VASP, G₀W₀@r²SCAN quasiparticle energies with their ground state, 3 runs (8 atoms, 6 k-points): from 1.9 min (400 bands, 100 eV screening cutoff) to 3.9 min (800 bands, 165 eV screening cutoff) on 16 vCPUs, summing to 9.0 min."]}}